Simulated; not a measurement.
{"formula": "Sc4AsTe3", "space_group": "Cmmm", "property": "electric field gradients and quadrupole couplings", "method": {"name": "r²SCAN", "program": "dft", "known_error": "In our tests on 74 crystals, 83 quadrupole couplings of various elements lay typically 10% from the measured ones, and within 25% four times in five, though small ones can be far off."}, "notes": ["The gradients are for atoms at rest. Vzz is the tensor's principal value of largest size. A coupling is the size of eQVzz/h, for the isotope's tabulated quadrupole moment Q (Stone, IAEA, INDC(NDS)-0833, 2021). A site's number counts its element's sites in the structure's order.", "Spin–orbit coupling is left out, which can move the gradients at and beside Te. In our tests it moved some heavy elements' by next to nothing, and Bi's in Bi₂Se₃ by over half."], "caution": "Some of these results are doubtful; see the notes after them.", "values": {"sites": {"Sc1": {"Vzz_1e21_V_per_m2": 0.6, "asymmetry": 0.28, "isotope": "45Sc", "quadrupole_coupling_size_MHz": 3.19, "highest_NQR_line_MHz": 0.677}, "Sc2": {"Vzz_1e21_V_per_m2": -0.95, "asymmetry": 0.23, "isotope": "45Sc", "quadrupole_coupling_size_MHz": 5.04, "highest_NQR_line_MHz": 1.07}, "As": {"Vzz_1e21_V_per_m2": -1.05, "asymmetry": 0.3, "Vzz_axis": "along b (towards a neighbouring Sc)", "isotope": "75As", "quadrupole_coupling_size_MHz": 7.88, "highest_NQR_line_MHz": 4.0}, "Te1": {"Vzz_1e21_V_per_m2": -3.67, "asymmetry": 0.41}, "Te2": {"Vzz_1e21_V_per_m2": 3.27, "asymmetry": 0.89}}}, "structure": {"cell": {"a": 8.269, "b": 11.612, "c": 4.052}, "sites": [["Sc", "4g", 0.2818, 0, 0], ["Sc", "4j", 0, 0.2705, 0.5], ["As", "2c", 0.5, 0, 0.5], ["Te", "2d", 0, 0, 0.5], ["Te", "4e", 0.25, 0.25, 0]], "relaxed_in": "r²SCAN", "starting_structure": "a calculated one from the Alexandria database"}, "ground_state": {"method": "r²SCAN", "program": "dft", "energy_above_hull_meV_per_atom": 49, "magnetic_order": "none"}, "notes_on_the_results": {"notes": ["By Löwdin's projections, As's p orbital along the axis of Vzz holds 1.40 electrons, and the two across it 1.40 each on average. These counts move charge from anions to cations, so they compare only between sites with like neighbours, and to about 0.03 electron. In our tests an imbalance of under 0.2 electron followed the gradient poorly.", "At Sc1, Sc2, Te1 and Te2, a coarser mesh of k-points may change the gradient by up to a quarter, or by 0.04 × 10²¹ V/m² where it is small.", "Where the asymmetry is near 1, Vzz's sign and axis say little."]}, "run_times": {"this_property": ["r²SCAN single point with electric field gradients, 2 runs (8 atoms): 12 s (2,000 k-points) and 15 s (960 k-points) on 16 vCPUs (AMD EPYC).", "r²SCAN single point (8 atoms, 432 k-points): 27 s on 4 vCPUs (AMD EPYC).", "Together these used 9.0 vCPU-minutes."]}}